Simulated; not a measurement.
{"formula": "Li3CeNp2S6", "space_group": "C2/m", "property": "refractive index and optical absorption", "method": {"name": "r²SCAN by independent particles, moved to HSE06's gap, without excitons, local fields, phonons or spin–orbit coupling", "program": "dft", "known_error": "We have no test on magnets, and in our tests on 54 other crystals with direct gaps over 1.2 eV, it missed the refractive index measured below the gap by 3% on average."}, "notes": ["Spin–orbit coupling, which is left out, splits a partly filled f shell, and may change the gap and this spectrum markedly.", "The onsets share the error of HSE06's gap. We have no test on such magnets, and in our tests on four magnetic dioxides of actinides HSE06 missed the measured gap by 0.3 eV on average.", "Coordinates of k are in the reciprocal axes of the conventional cell.", "The remaining notes are on the crystal's structure and ground state.", "r²SCAN leaves the 4f electron of trivalent Ce at the Fermi level, which can make an insulator a metal. A partly filled 4f shell has several states in r²SCAN, and a calculation can end in one that is up to 0.1 eV per atom above the lowest.", "A partly filled 5f shell has several states in r²SCAN, and a calculation can end in one that is up to 0.1 eV per atom above the lowest, with another gap and another ranking of the magnetic orders.", "The ground state's moments on neptunium are the spins alone, without the orbital moments that spin–orbit coupling brings. The real moments on neptunium, and their order, may be quite different, or they may vanish.", "r²SCAN puts the filled 5f levels of neptunium too high and the empty ones too low, so the real gap may be much wider than r²SCAN's.", "r²SCAN can choose the wrong magnetic order, or give one to a crystal that really has none."], "caution": "Some of these results are doubtful; see the notes after them.", "structure": {"cell": {"a": 7.02, "b": 12.164, "c": 6.609, "beta": 110.68}, "sites": [["Li", "2a", 0, 0, 0], ["Li", "4g", 0, 0.3295, 0], ["Ce", "2d", 0, 0.5, 0.5], ["Np", "4h", 0, 0.1664, 0.5], ["S", "4i", 0.2469, 0, 0.7548], ["S", "8j", 0.2468, 0.1689, 0.2462]], "relaxed_in": "r²SCAN", "starting_structure": "a calculated one from the Alexandria database"}, "values": {"refractive_index_at_long_wavelengths": 2.49, "electronic_permittivity": 6.25, "refractive_index_at_589_nm": 2.96, "refractive_index_at_589_nm_by_polarisation": {"perpendicular to the ab plane": 2.36, "along a": 3.25, "along b": 3.27}, "birefringence_at_long_wavelengths": 0.378, "birefringence_at_589_nm": 0.913, "abbe_number": null, "onset_of_direct_absorption_at_1_per_μm_eV": 2.13, "onset_above_band_gap_eV": 0.84, "onset_of_direct_absorption_at_10_per_μm_eV": 2.34, "direct_absorption_at_589_nm_per_μm": 0.83, "efficiency_of_an_ideal_solar_cell_0.5_μm_thick_by_direct_absorption_percent": 15.6}, "ground_state": {"method": "r²SCAN", "program": "dft", "energy_above_hull_meV_per_atom": 30, "magnetic_order": "ferromagnetic"}, "notes_on_the_results": {"notes": ["Every transition is moved up by 1.31 eV, which makes the least direct gap 1.64 eV, as in HSE06. The band gap in HSE06 is 1.29 eV, and without phonons nothing is absorbed between the two.", "The transition across r²SCAN's least direct gap, at the zone-boundary point k = (0, 1, 0), is weak: its Kane energy 2|p|²/m is 0.02 eV, as a mean over polarisations. The first transition at that point whose mean Kane energy is 1 eV or more lies 2.87 eV higher.", "Direct absorption that is under 1 per μm, but can still matter in a thick piece, begins at the least direct gap of 1.64 eV.", "Some polarisation reaches 1 per μm at 2.12 eV, and at 2.20 eV all of them do, a spread of 0.08 eV. The first polarisation lies along b and the last perpendicular to the ab plane, 90° apart.", "Up to 9 eV, the mean ε₂, smoothed by 0.1 eV, has peaks of 6.7 at 2.7 eV, 6.9 at 5.6 eV and 9.2 at 8.8 eV.", "Light of 589 nm lies above the direct gap, so the index there is the real part of a complex one, which we haven't tested and which can change fast with the wavelength. The mean index rises by 0.2945 from 656 to 486 nm, for an Abbe number of 6.7, which doesn't count, since the crystal absorbs at or near those wavelengths.", "The mean indices, the absorption, its onsets and the efficiency are from n and k averaged over the three principal polarisations, whose permittivities are the eigenvalues of the complex tensor. The electronic permittivity is the mean of those eigenvalues in the static limit, and so needn't be the mean index squared. At 589 nm the three polarisations have indices of 2.36, 3.25 and 3.27, and coefficients 4πk/λ of 0.75, 0.85 and 0.89 per μm. The onsets that are given for single polarisations are for linear ones, which needn't be these. Where the polarisations differ much, a real film or powder can be far from their mean, depending on its grains' size and orientation.", "Sunlight (AM1.5G) offers 36.1 mA/cm² above the band gap of 1.29 eV, of which a film 500 nm thick on a mirror, with no reflection at its front, absorbs 17.4 by direct transitions. With only the radiative loss of a perfect absorber with that gap, a film's efficiency would be 15.6%. With so indirect a gap a real film also absorbs with a phonon's help, as silicon does, and could be far more efficient. That is as uncertain as the absorption near the edge.", "The shift exceeds the gap that it corrects, so the strength of the absorption near the edge is uncertain. Where that absorption is strong, the index is uncertain too, even at long wavelengths. A first run for the spectrum, which isn't listed, settled in another electronic state. It was repeated from the ground state's saved density, and its time includes finding that density again. That density is from an SCF without the optical output, with a smearing of 0.05 eV, starting moments of up to 3.62 μB (the ground state's reach 3.60) and the setting mixing: {negative_modes: turned}. The listed iterations are the optical run's alone. In a magnet one shift for all transitions is crude, and those within an ion's own shell, which colour many such crystals, are missing. With Np, spin–orbit coupling could lower the edge by anything from almost nothing to about 1.2 eV, and no value from this spectrum is corrected for that. If p, d or f levels of Np form a band edge, spin–orbit coupling mixes them, which can brighten a weak or forbidden transition, though not one that parity forbids, and can shrink the spread between polarisations. r²SCAN misplaces the f levels of Ce and Np, so the transitions from or to them are unreliable."]}, "run_times": {"this_property": ["HSE06 single point with band energies, 2 runs (12 atoms, 30 k-points, bands at 4 k-points, spin-polarised): 4.6 to 9.8 min each on 16 vCPUs (Intel Xeon).", "PBEsol+U single point, 2 runs (12 atoms, 12 k-points, spin-polarised): 18 s to 2.9 min each on 4 vCPUs (Intel Xeon).", "PBEsol+U search for the lowest filling of the orbitals (12 atoms, 12 k-points, spin-polarised, light settings): 75 s on 4 vCPUs (Intel Xeon).", "r²SCAN single point with independent-particle optics, 2 runs (12 atoms, 192 k-points, spin-polarised): 6.7 min (1 k-point for the optics, 52 empty bands) and 19 min (86 empty bands, k·p interpolation between the k-points) on 16 vCPUs (Intel Xeon).", "Together these used 11 vCPU-hours."]}}